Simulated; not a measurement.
{"formula": "GaAl7O12", "space_group": "R-3", "property": "doping limits", "method": {"name": "r²SCAN supercells of the charged native defects, at one k-point, corrected for their size, and set against HSE06's band edges, with the energies of some that come near setting a limit from a larger supercell of 160 atoms", "program": "VASP 6.6.1, with our DFT code for the band edges and the permittivity, and pydefect 0.10.1 for the correction", "known_error": "Where two crystals' limits differed by 0.75 eV or more, the one with the lower value had reached the higher measured carrier density in 26 of 26 p-type pairs, mostly against three oxides, and 36 of 47 n-type ones, and in wide gaps the limits can be too hopeful by 0.7 eV or more."}, "notes": ["The limits are from vacancies of Ga, Al and O; interstitial Ga, Al and O; the antisites O on Ga, O on Al, Ga on O, Al on O and Ga on Al. Of the sites of O, only three were calculated. Net charges are in brackets, with any spin. With its electrons paired, each is taken at its usual charges, or, if it has none, at growing charges of both signs, up to one that is too great for it, and beyond 4 only as far as its ions' full charges lead. Unpaired electrons are tried where one of those states has a level for them. A listed state needn't be the defect's stable one anywhere in the gap, and at a high charge may include carriers that the host traps beside it. The supercell has 80 atoms, and its images lie 9.6 Å apart. There, at one mean-value k-point, away from Γ, VASP relaxed 186 defect structures with PBEsol, and then, with r²SCAN, each defect's best at each charge that it held. A relaxation stops, often at its first step in the second functional, once it is predicted to gain under 4 meV more in the first or 8 meV in the second, and that gain is counted. One that runs out of steps may have up to 50 meV left. The size correction (after Kumagai and Oba) uses a static permittivity of 9.6 to 12.0 by axis.", "A limit is the Fermi level at which the first of these native defects costs nothing, and says nothing of whether a dopant dissolves or is shallow.", "The remaining notes are on the crystal's structure and ground state.", "The gap in r²SCAN is typically 20 to 30% too narrow, by our tests."], "caution": "Some of these results are doubtful; see the notes after them.", "values": {"host_band_gap_eV": 7.4, "p_type_limit_above_valence_band_eV": 1.0, "n_type_limit_below_conduction_band_eV": null, "growth_for_these_limits": "the best for each doping"}, "structure": {"cell": {"a": 9.575, "c": 13.056}, "sites": [["Ga", "6c", 0, 0, 0.1435], ["Al", "6c", 0, 0, 0.3511], ["Al", "18f", 0.0017, 0.5011, 0.1475], ["Al", "18f", 0.0024, 0.5004, 0.3514], ["O", "18f", 0.0005, 0.347, 0.7513], ["O", "18f", 0.0025, 0.1565, 0.2523], ["O", "18f", 0.0138, 0.179, 0.5833], ["O", "18f", 0.0139, 0.8276, 0.0815]], "relaxed_in": "r²SCAN", "starting_structure": "an ordered model of a disordered alloy, made by putting other elements into a structure from the Materials Project or the Crystallography Open Database and relaxing it with the learned potential PET-OMat"}, "ground_state": {"method": "r²SCAN", "program": "our DFT code", "energy_above_hull_meV_per_atom": 8, "magnetic_order": "none"}, "notes_on_the_results": {"notes": ["Aligned by the mean electrostatic potential, HSE06's valence-band top lies 0.88 eV below r²SCAN's, and its conduction-band bottom 0.15 eV above r²SCAN's, whose gap is 6.37 eV with the supercell's settings. The chemical potentials are bounded by the crystal's competing phases, calculated in our DFT code with r²SCAN at 0 K, and by O₂ at 1000 K and 1 bar, with free energies from CODATA and the NIST-JANAF tables. Any lower form of its own formula is ignored. These energies put the crystal 8 meV per atom above its competing phases of other formulas, which is within the functional's error, so it is taken as level with them, which narrows the chemical potentials' range or fixes them.", "With r²SCAN, VASP also relaxed the defects that come within 0.2 eV of setting the p-type limit in a larger supercell, of 160 atoms whose images lie 11.9 Å apart, and corrected them likewise. That changed their energies by +0.03 eV for interstitial Al (3+). The results include those changes, while the structures and the other defects' energies are the first cell's. The first cell alone gave a p-type limit of 1.01 eV. In our tests, doubling the cell once more moved such defects' pinning levels by 0.03 eV on average, either way, and by 0.16 at most.", "p-type limit: 1.00 eV, counted from the valence-band top into the gap. With the Fermi level there, interstitial Al (3+) costs nothing. This is with chemical potentials, counted from the elements at 0 K, of −3.57 eV for Ga, −6.62 eV for Al and −1.10 eV for O, in equilibrium with O₂ gas at 1000 K and 1 bar, solid Al₂O₃ from the Materials Project and solid Ga₂O₃ from the Materials Project.", "In that growth, with the Fermi level at the valence-band top, the formation energies, in the order in which the donors would pin it, are −3.01 eV for interstitial Al (3+), −2.21 eV for interstitial Ga (3+), −1.46 eV for the O vacancy (2+), −1.11 eV for Al on O (5+), −0.47 eV for Ga on O (5+), 0.52 eV for Al on O (4+, spin 1/2), 0.74 eV for Ga on O (4+, spin 1/2), 2.21 eV for Ga on O (3+), 2.92 eV for Al on O (3+), 3.40 eV for interstitial Ga (2+, spin 1/2), 3.58 eV for interstitial Al (2+, spin 1/2), 2.15 eV for the O vacancy (+, spin 1/2), 5.53 eV for O on Ga (2+, spin 1/2), 5.74 eV for O on Al (2+, spin 1/2), 6.81 eV for Ga on O (2+, spin 1/2), 8.37 eV for Al on O (2+, spin 1/2), 6.35 eV for O on Ga (+, spin 1), 6.53 eV for O on Al (+, spin 1), 7.90 eV for interstitial Ga (+), 11.19 eV for Ga on O (+) and 13.84 eV for Al on O (+). Interstitial Al (3+) has 6 O at 1.86 Å.", "n-type limit: not settled, since a calculation gave no energy for interstitial O (2−), which might pin first. The structures that did settle put it at 2.02 eV or more, counted from the conduction-band bottom into the gap. With the Fermi level at that value, the Ga vacancy (3−) costs nothing. This is with chemical potentials, counted from the elements at 0 K, of −0.18 eV for Ga, −3.23 eV for Al and −3.36 eV for O, in equilibrium with solid Al₂O₃ from the Materials Project, solid Ga₂O₃ from the Materials Project and solid GaO from our own calculations. The limit depends on how stable solid GaO really is, for which only a predicted structure was used.", "In that growth, with the Fermi level at the conduction-band bottom, the formation energies, in the order in which the acceptors would pin it, are −6.05 eV for the Ga vacancy (3−), −5.83 eV for the Al vacancy (3−), −1.34 eV for the Ga vacancy (2−, spin 1/2), −1.11 eV for the Al vacancy (2−, spin 1/2), −2.72 eV for O on Ga (5−), −2.71 eV for O on Al (5−), −0.56 eV for O on Al (4−, spin 1/2), −0.54 eV for O on Ga (4−, spin 1/2), 0.04 eV for Ga on Al (2−), 0.33 eV for Ga on Al (3−, spin 1/2), 0.88 eV for O on Ga (3−), 1.06 eV for O on Al (3−), 3.53 eV for O on Ga (2−, spin 1/2), 3.77 eV for O on Al (2−, spin 1/2), 9.10 eV for Ga on O (3−), 13.41 eV for Al on O (3−), 9.30 eV for Ga on O (2−, spin 1/2), 12.97 eV for Al on O (2−, spin 1/2), 7.85 eV for O on Ga (−), 8.04 eV for O on Al (−), 9.71 eV for Ga on O (−) and 13.65 eV for Al on O (−). Where a defect costs more at a greater charge, by these energies it never takes that charge with the Fermi level in the gap. Around the Ga vacancy (3−), its 6 nearest O (at first 1.90 to 2.06 Å away) move about 0.1 Å outwards.", "HSE06 often falls short in a gap this wide. DD-RSH-CAM, a hybrid whose exact exchange follows the crystal's screening in r²SCAN, puts the band edges 9.3 eV apart, by our DFT code and without spin–orbit coupling. In oxides that is often 0.5 eV or more too wide. With its edges in place of HSE06's, the same defects would give a p-type limit of 2.39 eV. In our tests on four oxides and nitrides, published n-type limits lay within about 0.2 eV of DD-RSH-CAM's, and three p-type ones between the two hybrids'.", "O on Ga (3+) and O on Al (3+) are left out, since each doesn't hold that charge here, and takes electrons from the valence band or from distant atoms. Ga on Al (−) is left out, since it doesn't hold that charge here, and gives electrons to the conduction band or to distant atoms. Whether a defect holds a charge was tested only in PBEsol or r²SCAN, so a state that is left out might be held with the Fermi level between r²SCAN's band edge and HSE06's."]}, "run_times": {"this_property": ["Our DFT code, r²SCAN single point (40 atoms, 32 k-points): 21 s on 4 vCPUs (AMD EPYC 7R32).", "Our DFT code, HSE06 single point with band energies (40 atoms, 3×3×3 k-mesh, bands at 4 k-points): 71 s on 16 vCPUs (AMD EPYC 9R45).", "Our DFT code, r²SCAN single point with band energies (40 atoms, 54 k-points, bands at 4 k-points): 31 s on 4 vCPUs (AMD EPYC 7R43).", "Our DFT code, r²SCAN DFPT Γ-point phonons, permittivity and Born charges with their ground state (40 atoms, 32 k-points, further k-points of its own for the field's response): 69 s on 16 vCPUs (AMD EPYC).", "pydefect, finite-size charge corrections, 230 runs: 1 to 4 s each on 4 vCPUs, summing to 8.5 min.", "Our DFT code, r²SCAN DFPT permittivity and Born charges with their ground state (40 atoms, 32 k-points, further k-points of its own for the field's response): 16 s on 16 vCPUs (AMD EPYC).", "Our DFT code, RPA@r²SCAN dielectric matrix at one q-point with its ground state (40 atoms, 4 k-points, 1,442 empty bands, 150 eV screening cutoff): 44 s on 16 vCPUs (AMD EPYC).", "Our DFT code, DD-RSH-CAM single point (40 atoms, 3×3×3 k-mesh): 61 s on 16 vCPUs (AMD EPYC).", "Our DFT code, DD-RSH-CAM's screened stand-in single point with band energies (40 atoms, 3×3×3 k-mesh, bands at 4 k-points): 2.1 min on 16 vCPUs (AMD EPYC).", "Its runs, timed or not, include those on the perfect crystal, and any on an element, but not those behind its hull of competing phases."]}}